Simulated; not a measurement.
{"formula": "Hf5ZnSn3", "space_group": "P6_3/mcm", "property": "optical response and colour of a metal", "method": {"name": "r²SCAN", "program": "dft", "known_error": "In our tests on 21 metals, its reflectance near 633 nm missed the measured one by 4 percentage points in the median, but by 19 to 28 in copper, TiN and AuAl₂, and in an earlier test by 38 in VN."}, "notes": ["The spectrum is that of independent particles, without local fields or spin–orbit coupling. The free electrons' damping isn't calculated, but taken as 0.1 eV. The transitions between bands are smeared by 0.1 eV, and their lifetimes, which would smooth peaks and dips, are left out.", "A reflectance is a flat surface's at normal incidence, and the colour is that of its mirror reflection in daylight. They and ε are means over polarisations. The film is free-standing and has that mean ε, and the sunlight is AM1.5G. The sphere is far smaller than the wavelength, and a value for a range is a mean over photon energy.", "The lowest plasmon is taken as the first energy at which ε₁ rises through zero with an ε₂ under 2, or under 5 if that zero is sharp. The strongest peak of energy loss can lie far higher. Over 8 eV ε₁ often grazes zero, so the plasmon can be many eV wide, and another zero could have counted. Its energy hasn't been tested against measurement."], "structure": {"cell": {"a": 8.573, "c": 5.806}, "sites": [["Hf", "4d", "1/3", "2/3", 0], ["Hf", "6g", 0.2665, 0, 0.25], ["Zn", "2b", 0, 0, 0], ["Sn", "6g", 0.6137, 0, 0.25]], "relaxed_in": "r²SCAN", "starting_structure": "a calculated one from the Open Quantum Materials Database"}, "values": {"unscreened_plasma_energy_of_free_electrons_eV": 3.05, "least_unscreened_plasma_energy_over_polarisations_eV": 2.15, "polarisation_of_plasmon_and_onset": "along c", "lowest_plasmon_eV": 16.87, "interband_onset_eV": null, "reflectance_percent": {"450 nm": 44, "550 nm": 49, "633 nm": 46, "650 nm": 46}, "permittivity_at_633_nm": {"ε1": 6.4, "ε2": 16}, "interband_ε2": {"0.5 eV": 60, "0.75 eV": 30, "1 eV": 19, "1.25 eV": 21, "1.5 eV": 21, "2 eV": 16, "3 eV": 15, "5 eV": 11}, "colour_CIELAB": {"L*": 75, "a*": -3, "b*": 3, "C*": 5}, "sunlight_absorbed_by_an_opaque_piece_percent": 48, "daylight_through_a_10_nm_film_percent": 25, "width_of_hyperbolic_range_eV": 0.0, "absorption_of_a_small_sphere_in_water_um2_per_um3": {"400 to 700 nm": 14, "700 to 1350 nm": 5.8}, "mean_interband_ε2_from_800_to_2500_nm": 27}, "ground_state": {"method": "r²SCAN", "program": "dft", "energy_above_hull_meV_per_atom": 0, "magnetic_order": "none"}, "notes_on_the_results": {"notes": ["The free electrons' plasma energy is 3.05 eV (2.2 across c and 4.3 along c). The plasmon is given for light polarised along c, where the crystal conducts best. That polarisation's ε₁ first rises through zero at 1.91 eV, but with an ε₂ of 14 that is too damped to count as a plasmon. The lowest zero that is sharp, or has little loss, is the plasmon at 16.87 eV.", "For light polarised along c, the ε₂ of the transitions between bands is already over 1 at 0.3 eV, the lowest energy that is looked at, so no onset is given. A clear window, in which it stays under 1 just above the plasmon, is looked for only where the plasmon lies under 5 eV.", "At 633 nm, depending on the polarisation, it reflects 45% across c and 47% along c, a contrast of 2 points.", "The absorption of a small sphere of it in water has no strong, clear peak between 0.5 and 5 eV, but rises to 37 μm² per μm³ by 5 eV. The sphere's plasmon needs ε₁ near −3.5 and a small ε₂.", "From 0.79 eV to 1.90 eV, ε₁ is negative for one polarisation and positive for another, and that is the widest of several such stretches. But to count as hyperbolic it has to be larger in size than ε₂ in both, and no such range is 0.05 eV wide. Within that stretch it comes nearest at 1.07 eV, where ε is 7.3 + 19i across c and −8.4 + 20i along c."]}, "run_times": {"this_property": ["r²SCAN single point with independent-particle optics (18 atoms, 200 k-points, 342 bands, k·p interpolation between the k-points): 4.3 min on 4 vCPUs (AMD EPYC)."]}}